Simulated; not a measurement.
{"formula": "AuCr4Se8", "space_group": "F-43m", "property": "band gap", "method": {"name": "HSE06, without phonons or spin–orbit coupling", "program": "dft", "known_error": "In our tests HSE06 left no gap in two magnets that are measured to have one of about 1 eV or more."}, "notes": ["The calculation keeps the crystal's symmetry, so it could miss a gap that needs orbitals or charges to order, or atoms to pair.", "The remaining notes are on the crystal's structure and ground state.", "Without a U, r²SCAN can turn an insulating sulfide or selenide with moments into a metal, as r²SCAN did GaV₄S₈ in our tests, though most such metals had no gap in HSE06 either.", "r²SCAN can give a metal moments that are too large, or that the real one lacks, and can choose the wrong order."], "values": {"band_gap_eV": 0.0}, "structure": {"cell": {"a": 10.429}, "sites": [["Au", "4a", 0, 0, 0], ["Cr", "16e", 0.3817, 0.3817, 0.3817], ["Se", "16e", 0.1383, 0.1383, 0.1383], ["Se", "16e", 0.6198, 0.6198, 0.6198]], "relaxed_in": "r²SCAN", "starting_structure": "a guess, made by putting other elements into a known structure and scaling its cell"}, "ground_state": {"method": "r²SCAN", "program": "dft", "energy_above_hull_meV_per_atom": 46, "band_gap_eV": 0.0, "band_gap_with_spin_orbit_eV": 0.0, "magnetic_order": "ferromagnetic"}, "notes_on_the_results": {"notes": ["Neither spin has a gap at the Fermi level in HSE06."]}, "run_times": {"this_property": ["HSE06 single point with band energies (13 atoms, 4×4×4 k-mesh, bands at 5 k-points, spin-polarised): 2.2 min on 16 vCPUs (Intel Xeon).", "HSE06 single point with band energies (13 atoms, 4×4×4 k-mesh, bands at 5 k-points, spin-polarised): 1.9 min on 32 vCPUs (Intel Xeon).", "PBEsol+U single point, 6 runs (13 atoms, 2×2×2 k-mesh, spin-polarised): 8 to 14 s each on 4 vCPUs (Intel Xeon), summing to 68 s.", "PBEsol+U search for the lowest filling of the orbitals (13 atoms, 2×2×2 k-mesh, spin-polarised, light settings): 10 s on 4 vCPUs (Intel Xeon).", "Together these used 1.7 vCPU-hours."]}}